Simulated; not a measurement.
{"formula": "TlBi3O4I2", "space_group": "Amm2", "property": "spin–orbit splittings at the band edges", "method": {"name": "r²SCAN with spin–orbit coupling", "program": "dft", "known_error": "In our tests on 11 semiconductors with no atom heavier than tellurium, r²SCAN's split-off energies were typically 5% under the measured ones (in Carrier and Wei, arXiv:cond-mat/0403409), while its gaps are usually too narrow, and its spin splittings have had only one test against measurement (Sakano et al., arXiv:1205.3005)."}, "notes": ["The bands, and so the gap, were made self-consistent with spin–orbit coupling, with no atom moved.", "Coordinates of k are in the reciprocal axes of the conventional cell.", "The remaining notes are on the crystal's structure and ground state.", "The gap in r²SCAN is typically 20 to 30% too narrow, by our tests.", "With spin–orbit coupling a gap in r²SCAN is usually too narrow, so it needn't be nearer the real one than the gap without."], "structure": {"cell": {"a": 5.732, "b": 5.715, "c": 14.241}, "sites": [["Tl", "2a", 0, 0, 0], ["Bi", "2a", 0, 0, 0.3051], ["Bi", "2b", 0.5, 0, 0.4575], ["Bi", "2b", 0.5, 0, 0.8056], ["O", "8f", 0.2635, 0.2365, 0.3804], ["I", "2a", 0, 0, 0.6629], ["I", "2b", 0.5, 0, 0.149]], "relaxed_in": "r²SCAN", "starting_structure": "a calculated one, made by putting other elements into a structure from the Materials Project or the Crystallography Open Database and relaxing it with the learned potential PET-OMat"}, "values": {"r²SCAN_gap_without_the_coupling_eV": 1.95, "r²SCAN_gap_with_the_coupling_eV": 1.49, "valence_top_at": "near k = (0.49, 0.51, 0.08)", "conduction_bottom_at": "near k = (0.04, 0, 0)", "valence_spin_splitting_meV": 14, "valence_spin_splitting_coefficient_α_eV_Å": 0.34, "conduction_spin_splitting_meV": 120, "conduction_spin_splitting_coefficient_α_eV_Å": 1.3}, "ground_state": {"method": "r²SCAN", "program": "dft", "energy_above_hull_meV_per_atom": 34, "magnetic_order": "none"}, "notes_on_the_results": {"notes": ["Without the coupling, neither edge is a threefold level that lies clear of the other bands, so no split-off energy is given.", "Spins at the valence edge: the band's two branches lie 14 meV apart. The edge lies 0.185 Å⁻¹ from the zone-boundary point k = (0.5, 0.5, 0.5), where time reversal makes them meet, and 6.6 meV higher than the band there. Near that point they part by 2αk, with a linear coefficient α of 0.34 eV Å along [1 0 0], 0.07 roughly along [0 3 −1], and next to nothing at right angles to both. The edge was found in a direction in which α is under 0.05 eV Å. The spins keep mostly to one axis, roughly along [0 1 −3]. Their component along it makes up 99% of their squared length, with each direction of k weighted by its splitting squared. But the spin–orbit field that splits the branches keeps less to one axis than the spins do, since they follow it more fully along some axes than along others. The field's share, which is the largest α² over the sum of α² along α's three principal axes, is 95%, and counts as the overall share. Rashba's pattern makes up 45% of the spins' squared length, with the same weights.", "Spins at the conduction edge: the band's two branches lie 117 meV apart. The edge lies 0.046 Å⁻¹ from Γ, where time reversal makes them meet, and 29 meV lower than the band there. Near Γ they part by 2αk, with a linear coefficient α of 1.28 eV Å along [1 0 0], 1.07 along [0 1 0], and next to nothing at right angles to both. The spins circle round the point at right angles to k, in Rashba's pattern. Their component along any one axis makes up at most 58% of their squared length, with each direction of k weighted by its splitting squared. Rashba's pattern makes up 99% of the spins' squared length, with the same weights."]}, "run_times": {"this_property": ["r²SCAN+SOC single point with band energies (10 atoms, 36 k-points, with a search for the band edges over many further k-points): 54 s on 16 vCPUs (Intel Xeon)."]}}